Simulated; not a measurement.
{"formula": "Ag2Zn4Ga5", "space_group": "C2/m", "property": "plasma frequency and Fermi velocity", "method": {"name": "r²SCAN", "program": "The DFT code and BoltzTraP2 26.3.1", "known_error": "In our tests on 28 metals, its plasma frequencies missed the measured ones by 13% in the median and were mostly too high, most of all in the magnets Fe and FeSn, at 1.7 and 2.6 times the measured."}, "notes": ["BoltzTraP2 interpolated the bands from 15718 irreducible k-points. The sums over the Fermi surface are at 300 K, without spin–orbit coupling. The plasma frequency is Drude's, unscreened. All electrons are taken to have one mean free path λ, which isn't calculated. Correlations that make electrons heavier are left out."], "structure": {"cell": {"a": 16.628, "b": 4.78, "c": 4.87, "beta": 105.79}, "sites": [["Ag", "4i", 0.0877, 0, 0.6121], ["Zn", "4i", 0.1656, 0, 0.2022], ["Zn", "4i", 0.4766, 0, 0.2257], ["Ga", "2a", 0, 0, 0], ["Ga", "4i", 0.2566, 0, 0.833], ["Ga", "4i", 0.339, 0, 0.4417]], "relaxed_in": "r²SCAN", "starting_structure": "a calculated one from the Alexandria database"}, "values": {"plasma_frequency_eV": 5.92, "rms_fermi_velocity_1e5_m_per_s": 9.08, "resistivity_times_mean_free_path_1e-16_ohm_m2": 13.8, "lowest_plasma_frequency_eV": 4.51, "highest_plasma_frequency_eV": 7.06, "resistivity_times_mean_free_path_along_best_axis_1e-16_ohm_m2": 10.4, "resistivity_times_mean_free_path_along_worst_axis_1e-16_ohm_m2": 21.1}, "ground_state": {"method": "r²SCAN", "program": "dft", "energy_above_hull_meV_per_atom": 104, "magnetic_order": "none"}, "notes_on_the_results": {"notes": ["The plasma frequency is 7.06 eV along b, 5.89 along c and 4.51 normal to the bc plane, with a root mean square of 5.92. On their own k-mesh, these sums have 0.27 states per eV and atom at the Fermi level.", "The resistivity times λ is 10.4 × 10⁻¹⁶ Ω m² along b, 13.7 along c and 21.1 normal to the bc plane, with a harmonic mean of 13.8."]}, "run_times": {"this_property": ["r²SCAN single point with band energies, 24 runs (11 atoms, 243 k-points): from 11 s (bands at 304 k-points) to 90 s (bands at 1,572 k-points) on 16 vCPUs, summing to 17 min.", "BoltzTraP2, band interpolation and Boltzmann transport, 4 runs (11 atoms, 6 bands): from 9 s (109 irreducible k-points) to 27 s (2,342 irreducible k-points) on 4 vCPUs (AMD EPYC), summing to 58 s.", "BoltzTraP2, band interpolation and Boltzmann transport, 2 runs (11 atoms, 6 bands): 2.2 min (6,582 irreducible k-points) and 16 min (15,718 irreducible k-points) on 32 vCPUs.", "Together these used 15 vCPU-hours."]}}